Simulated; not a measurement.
{"formula": "CuGaS2", "space_group": "I-42d", "property": "vacancy", "of": {"defect": "Ga vacancy", "ends_as": "Cu on Ga's site beside a vacancy of Cu", "charge": 0}, "method": {"name": "r²SCAN supercell, relaxed in a fixed cell", "program": "dft", "known_error": "In 25 pure metals the vacancy's energy was 0.3 eV from the measured one on average and up to 1.1 eV off, and five vacancies other than O's in compounds with a gap were 0.2 to 1.1 eV too low; no alloy or metallic compound was checked, and of magnetic compounds only two oxides, whose O vacancies were 0.3 and 0.9 eV too high."}, "notes": ["It is in a supercell of 64 atoms that repeats every 10.6 Å.", "In the compound the chemical potential of Ga is at most its element's, and wherever it is lower, the vacancy costs less by as much.", "This functional tends to spread holes that may really be localised, with a distortion and a deep level, and no starting structure was made to localise a single one.", "Only the neutral defect was calculated, though in a crystal with a gap a charged one may cost less.", "The remaining notes are on the crystal's structure and ground state.", "r²SCAN puts Cu's and Ag's filled d levels too high, so such a compound's gap is typically 0.6 to 1.1 eV too narrow, and can close."], "structure": {"cell": {"a": 5.319, "c": 10.511}, "sites": [["Cu", "4a", 0, 0, 0], ["Ga", "4b", 0, 0, 0.5], ["S", "8d", 0.25, 0.25, 0.125]], "relaxed_in": "r²SCAN", "starting_structure": "a measured one from the Crystallography Open Database"}, "values": {"formation_energy_with_its_atom_put_in_its_element_eV": 2.57, "the_same_with_no_atom_moved_eV": 3.8, "element_as": "α-Ga (space group Cmce)", "change_of_net_moment_muB": 0.8}, "ground_state": {"method": "r²SCAN", "program": "dft", "energy_above_hull_meV_per_atom": 0, "magnetic_order": "none"}, "notes_on_the_results": {"notes": ["Relaxing moves the nearest atoms: 4 S by 0.02 Å inwards. One Cu atom moves into the empty site and leaves its own, so the defect is an antisite beside a vacancy of Cu. The distances that shorten by 0.4 Å or more, to under 3.6 Å, are 1 Cu–S from 5.76 to 2.28 Å and 2 Cu–S from 4.39 to 2.28 Å.", "The crystal's gap in r²SCAN is 1.25 eV, and the vacancy leaves 3.0 holes in the valence band or near it. Electrons or holes crowd the band of so small a cell, and an estimate of that, 0.04 eV, has been taken off the energy.", "A learned potential (PET-OMat) gave DFT its first guess, and found no other low minimum by pushing the atoms around this vacancy. Two further starting structures for DFT had a new bond between two of the vacancy's anions. Those gave no clearly lower form. The potential also relaxed nearby atoms of other elements into the empty site. Only its lowest result was a further starting structure for DFT, with one Cu moved in from 3.7 Å away. That led to the lowest form. No run began with a new bond between the anions around the site that the Cu left, which might lower the form with the moved Cu. A form with the site still empty could persist behind a barrier, which wasn't calculated. Such a search can miss a still lower form. Also relaxed: the same site from its first guess, 0.79 eV higher (its largest move is Ga's 0.13 Å)."]}, "run_times": {"this_property": ["The learned potential PET-OMat, relaxations of a supercell with a vacancy (63 atoms, 1 defect position): 36 s on 16 vCPUs (Intel Xeon).", "r²SCAN relaxation in a fixed cell, 8 runs (9 k-points): from 34 s (63 atoms, 5 steps) to 2.4 min (63 atoms, spin-polarised, 3 steps) on 16 vCPUs, summing to 10 min.", "r²SCAN relaxation in a fixed cell (63 atoms, 9 k-points, 4 steps): 1.8 min on 4 vCPUs (Intel Xeon).", "r²SCAN single point, 10 runs (63 atoms, spin-polarised): from 34 s (9 k-points) to 5.2 min (16 k-points) on 16 vCPUs, summing to 14 min.", "r²SCAN single point, 8 runs: from 8 s (8 atoms, 72 k-points) to 8.6 min (63 atoms, 9 k-points, spin-polarised) on 4 vCPUs, summing to 29 min.", "Together these used 8.8 vCPU-hours.", "Its runs, timed or not, include those on the perfect crystal, but not any shared ones behind its element's energy.", "Besides those, the learned potential PET-OMat, relaxations with an atom of another element moved into the empty site: 3 min on 16 vCPUs (Intel Xeon), for 64 vacancies at once."]}}